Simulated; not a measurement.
{"fragment": "SiH3OCH(CH3)2", "formula": "SiC3H10O", "face": "Ti₅Si₃(0001)", "about": "Part of a network of reactions for the thermal atomic layer deposition of Ti5Si3 on itself. The slab was cut from the crystal at rev-vdW-DF2's lattice (a = 7.444, c = 5.105 Å), and is 7.7 Å thick, with its lowest 53% of atoms held and Si and Ti outermost. In rev-vdW-DF2 it had the lowest surface energy of 13 endings of 3 low-index faces that aren't polar, each in its smallest cell, at chemical potentials midway between those of the film's equilibria with its two neighbouring solids. It's a magnet in rev-vdW-DF2, with up to 0.3 μB on an atom, and the learned potentials that proposed its structures take no spin. In rev-vdW-DF2's tests of this slab with Cl, CO and an adatom, a finer k-mesh than the energies' moved an energy of adsorption by up to 0.005 eV (0.2%), and more held layers by 0.08 eV (3.8%), where the percentages are of those energies' mean size. The moments lie in the slab's held underside, and the calculated crystal has none. They vary by a few μB a cell with the method and the k-mesh, at little cost in energy. r²SCAN+rVV10 would make the clean slab a stronger magnet, and 10 meV an atom lower than without spin, but that state isn't used.", "method": "Plane-wave PAW DFT. rev-vdW-DF2 made the structures and vibrations, from starts that learned potentials proposed, and r²SCAN+rVV10, optB88-vdW and RPBE are single points on those structures. optB88-vdW is close kin to rev-vdW-DF2, so their agreement shows little, and RPBE has no dispersion, so it binds large fragments too weakly. A star marks what is adsorbed. Each fragment is alone in its cell on a clean face, where a film that grows is crowded and rough. Energies are electronic, with no zero-point energy unless they say so. The slab is Ti54Si36, with its lowest 48 atoms held, in a cell of 1.44 nm² by 25 Å, with a dipole correction. Its k-mesh is 2×2 shifted for structures and 3×3 shifted for energies, which are extrapolated from a Gaussian smearing of 0.2 eV. Each energy had a search for lower electronic states. rev-vdW-DF2's also tested for a magnet, and the other methods have spin only where it found one. Free molecules and solids were relaxed in rev-vdW-DF2 too, in cells and meshes of their own, and each method has one cutoff for them and the slab. Atoms count as bonded within 1.22 times the sum of their covalent radii plus 0.1 Å, and hollows of different stacking aren't told apart. Wavenumbers are with the slab held still, so by the reduced mass the stretch of a bond to one of its atoms is too low, by up to about half where that atom is much the lighter.", "search": "The learned potential PET-MAD relaxed 112 starts, which were made by bringing the free molecule down onto the face, and as that could put its centre on the slab, 72 more that were docked. It then tried 96 changes to the lowest. Another learned potential relaxed 144 more starts. DFT relaxed 5 of the proposed structures.", "known_errors": ["Against 9 binding energies of H, O and small molecules on Ru, Rh and Ir, derived from measurements, the mean absolute error was 0.33 eV (29% of the mean size) in rev-vdW-DF2, 0.49 (43%) in r²SCAN+rVV10, 0.33 (29%) in optB88-vdW and 0.29 (25%) in RPBE. In rev-vdW-DF2, all of them were too strong. RPBE's error is mostly that of NH₃ and two alkanes, which it binds too weakly or not at all. In rev-vdW-DF2, 7 differences between them of over 0.2 eV (0.61 on average) were 25% off, and 100% had the right sign. So rev-vdW-DF2 missed our pass mark (0.2 eV and 25%, with differences under 50% off and 85% right in sign). Trends between faces are barely tested. No measured case had a halogen, a precursor or a large ligand, or was on Mo or a compound.", "A random 75 early fragments were searched again, about three times as hard and from another seed. In rev-vdW-DF2 that found a state over 0.1 eV lower (3% of a mean formation energy) in 6 of them, by at most 0.8 eV. The larger ones among them had had about 50 to 65 starts on PET-MAD, where later ones have 112."], "first_starts_that_became_something_else_on_PET-MAD": {"SiH2OCH(CH3)2* + H*": 12}, "adsorption_energy_eV": {"reaction": "SiH3OCH(CH3)2(g) → SiH3OCH(CH3)2*", "rev-vdW-DF2": -2.97, "r²SCAN+rVV10": -3.16, "optB88-vdW": -2.93, "RPBE": -1.73, "range": "1.43 eV, 53% of their mean size (0.23 eV without RPBE)", "signs": "agree"}, "formation_energy_eV": {"reaction": "3 CH4(g) + H2O(g) + SiH4(g) → SiH3OCH(CH3)2* + 4 H2(g)", "rev-vdW-DF2": -1.53, "r²SCAN+rVV10": -1.5, "optB88-vdW": -1.56, "RPBE": 0.38, "range": "1.94 eV, 156% of their mean size (0.06 eV without RPBE)", "signs": "differ, but only by RPBE's"}, "desorption": {"about": "Whole, by detailed balance with an ideal gas, assuming that every collision sticks with no barrier, on 15 sites a nm². It may react sooner. The adsorbate's atoms vibrate harmonically on a rigid slab, with imaginary modes and those under 50 cm⁻¹ raised to that, which understates the entropy of what is loosely bound.", "°C": [200, 300, 400], "rev-vdW-DF2_zero_point_change_on_adsorbing_eV": 0.01, "free_energy_of_adsorption_at_10_Pa_eV": {"rev-vdW-DF2": [-1.53, -1.23, -0.93], "r²SCAN+rVV10": [-1.72, -1.42, -1.12], "optB88-vdW": [-1.49, -1.19, -0.89], "RPBE": [-0.29, 0.01, 0.31]}, "log10_rate_constant_per_s": {"rev-vdW-DF2": [-12.4, -6.9, -3.1], "r²SCAN+rVV10": [-14.4, -8.6, -4.5], "optB88-vdW": [-11.9, -6.5, -2.8], "RPBE": [0.9, 4.0, 6.2], "range": [15.3, 12.6, 10.7], "range_without_RPBE": [2.5, 2.1, 1.7]}}, "in_rev-vdW-DF2": {"bonded": "O to 1 Ti; Si to 3 Ti; H to 1 Ti (×2)", "bonds_to_the_slab_Å": {"O11–Ti(s)": [2.08], "Si12–Ti(s)": [2.57, 2.57, 2.82], "H13–Ti(s)": [1.84], "H15–Ti(s)": [1.84]}, "own_bonds_Å": {"C1–C5": 1.52, "C5–C7": 1.52, "C5–O11": 1.47, "O11–Si12": 1.75, "Si12–H13": 1.66, "Si12–H14": 1.5, "Si12–H15": 1.66}, "bader_charge_e": -0.93, "bader_charges_e": {"C1": 0.02, "C5": 0.44, "C7": 0.02, "O11": -1.34, "Si12": 1.74}, "work_function_eV": {"clean": 4.54, "with_it": 4.2}, "d_band_centre_of_the_bonded_atoms_when_clean_eV": 0.95, "moment_of_the_cell_μB": {"clean": 2.07, "with_it": 2.85}, "largest_move_of_a_slab_atom_Å": 0.22, "wavenumbers_cm-1": "43 77 90 136 140 221 229 239 263 325 390 400 432 498 517 603 707 815 821 896 906 916 1081 1127 1159 1296 1297 1322 1325 1354 1368 1408 1425 1426 1426 1438 1448 2089 2930 2937 2941 3004 3010 3016 3019", "poses_and_their_eV_above_it_on_the_structures_mesh": [["O to 1 Ti; Si to 3 Ti; H to 1 Ti (×2)", 0.0], ["O to 1 Ti; Si to 3 Ti; H to 1 Ti (×2)", 0.04]], "structure_Å": "C1 0.00 0.00 3.45; H2 -0.89 0.64 3.35; H3 -0.04 -0.50 4.43; H4 -0.03 -0.77 2.66; C5 1.27 0.83 3.34; H6 1.27 1.62 4.11; C7 2.55 0.01 3.45; H8 2.58 -0.75 2.66; H9 2.59 -0.49 4.42; H10 3.43 0.66 3.34; O11 1.26 1.53 2.05; Si12 1.26 3.27 1.81; H13 2.88 3.61 1.65; H14 1.26 3.75 3.23; H15 -0.36 3.61 1.65; Ti(s) 1.26 1.09 0.02; Ti(s) -0.26 3.85 -0.18; Ti(s) 2.79 3.85 -0.18"}, "doubts": ["Some of these results are doubtful; see the notes after them."], "notes_on_the_results": {"doubts": ["It has no spin in r²SCAN+rVV10, which would make the slab a stronger magnet. Its energy includes rev-vdW-DF2's change with spin less the clean slab's, of -0.02 eV.", "It had the program's warning on its electronic state: unconfirmed state."]}, "run_times": ["a search for a fragment's poses with the learned potential PET-MAD (105 atoms): 2,591 s on 16 vCPUs (Intel Xeon).", "relaxations with a learned potential, and not DFT (105 atoms): 31 s on one shared H100.", "rev-vdW-DF2 relaxation of a slab, 6 runs (90 to 105 atoms): 360 to 2,936 s each on 16 vCPUs (AMD EPYC, Intel Xeon).", "rev-vdW-DF2 single point on a slab, with a search for lower electronic states, 4 runs (90 to 105 atoms): 38 to 9,352 s each on 16 vCPUs (AMD EPYC, Intel Xeon).", "r²SCAN+rVV10 single point on a slab, with a search for lower electronic states, 2 runs (90 to 105 atoms): 334 to 393 s each on 16 vCPUs (Intel Xeon).", "optB88-vdW single point on a slab, with a search for lower electronic states (90 atoms): 889 s on 16 vCPUs (AMD EPYC).", "RPBE single point on a slab, with a search for lower electronic states (90 atoms): 1,175 s on 16 vCPUs (AMD EPYC).", "rev-vdW-DF2 single point on a slab, with a search for lower electronic states (105 atoms): 1,073 s on 32 vCPUs (Intel Xeon).", "rev-vdW-DF2 force constants of an adsorbate by finite differences in the DFT code, 3 runs (105 atoms): 1,016 to 1,393 s each on 16 vCPUs (AMD EPYC).", "optB88-vdW single point on a slab, with a search for lower electronic states (105 atoms): 789 s on 32 vCPUs (Intel Xeon).", "RPBE single point on a slab, with a search for lower electronic states (105 atoms): 840 s on 32 vCPUs (Intel Xeon)."]}